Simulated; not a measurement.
{"formula": "Rb2Sc2Sb2S", "space_group": "I4/mmm", "property": "Mössbauer parameters", "of": {"nucleus": "121Sb"}, "method": {"name": "r²SCAN+rVV10", "program": "dft", "known_error": "In our tests its isomer shifts missed 16 measured ones by 0.5 mm/s on average, and its quadrupole couplings missed 83 measured ones of various elements, three of them Sb's, by 10% in the median."}, "notes": ["The parameters are for atoms at rest. Velocities are for the γ ray of 37.13 keV. The coupling is eQVzz, for the ground level's tabulated quadrupole moment Q of −543 mb (Stone, IAEA, INDC(NDS)-0833, 2021).", "The isomer shift is against InSb, from the density at the nucleus by a straight line that is fitted to the measured shifts of 16 sites. In our tests that line put InSb itself at +0.47 mm/s, and not at zero. How well it ranks similar crystals hasn't been tested.", "Spin–orbit coupling is left out, which can move the gradients at and beside Sb. In our tests it moved some heavy elements' by next to nothing, and Bi's in Bi₂Se₃ by over half."], "caution": "Some of these results are doubtful; see the notes after them.", "structure": {"cell": {"a": 4.924, "c": 18.251}, "sites": [["Rb", "4e", 0, 0, 0.1815], ["Sc", "4c", 0, 0.5, 0], ["Sb", "4e", 0, 0, 0.3955], ["S", "2a", 0, 0, 0]], "relaxed_in": "r²SCAN+rVV10", "starting_structure": "a calculated one from the Alexandria database"}, "values": {"sites": {"Sb": {"isomer_shift_mm_per_s": 0.92, "quadrupole_coupling_mm_per_s": 1.31, "Vzz_1e21_V_per_m2": -2.98, "asymmetry": 0, "Vzz_axis": "along c"}}}, "ground_state": {"method": "r²SCAN+rVV10", "program": "dft", "energy_above_hull_meV_per_atom": 0, "magnetic_order": "none"}, "notes_on_the_results": {"notes": ["At Sb, a coarser mesh of k-points changes the quadrupole coupling by 0.19 mm/s.", "By Löwdin's projections, Sb's valence shell holds 1.71 s and 4.31 p electrons, of which the p orbital along the axis of Vzz holds 1.45 electrons, and the two across it 1.43 each on average. These counts move charge from anions to cations, so they compare only between sites with like neighbours, and to about 0.03 electron. In our tests an imbalance of under 0.2 electron followed the gradient poorly. In a few test crystals an s electron was worth about −19 mm/s of shift, and a p electron +1."]}, "run_times": {"this_property": ["r²SCAN+rVV10 single point with electric field gradients, 2 runs (7 atoms): 13 s (972 k-points) and 18 s (1,728 k-points) on 16 vCPUs (Intel Xeon).", "r²SCAN+rVV10 single point (7 atoms, 392 k-points): 17 s on 4 vCPUs (Intel Xeon).", "Together these used 9.4 vCPU-minutes."]}}